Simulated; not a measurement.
{"formula": "Co2Te2BrCl", "space_group": "Pmm2", "property": "altermagnetism and spin splitting", "method": {"name": "r²SCAN+rVV10", "program": "dft", "known_error": "Its classing of a given order agreed with a second analysis for all 137 antiferromagnets in our tests, so it is as sure as the calculated order and structure."}, "notes": ["The values leave out spin–orbit coupling.", "The remaining notes are on the crystal's structure and ground state.", "Without a U, r²SCAN+rVV10 can turn an insulating oxide or halide with moments into a metal.", "r²SCAN+rVV10 can give a metal moments that are too large, or that the real one lacks, and can choose the wrong order."], "caution": "The crystal's structure or ground state is in some doubt; see the notes after the results.", "structure": {"cell": {"a": 3.558, "b": 5.152, "c": 7.286}, "sites": [["Co", "1a", 0, 0, 0], ["Co", "1d", 0.5, 0.5, 0.3099], ["Te", "1b", 0, 0.5, 0.0695], ["Te", "1c", 0.5, 0, 0.2407], ["Br", "1b", 0, 0.5, 0.5333], ["Cl", "1c", 0.5, 0, 0.7957]], "relaxed_in": "r²SCAN+rVV10", "starting_structure": "a calculated one, made by putting other elements into a structure from the Materials Project or the Crystallography Open Database and relaxing it with the learned potential PET-OMat"}, "values": {"is_altermagnet": false, "largest_spin_moment_within_a_sphere_μB": 0.51}, "ground_state": {"method": "r²SCAN+rVV10", "program": "dft", "energy_above_hull_meV_per_atom": 154, "magnetic_order": "antiferromagnetic"}, "notes_on_the_results": {"notes": ["In the calculated order, spins are opposed in all of the Co1–Co1 pairs at 3.56 Å and in all of the Co2–Co2 pairs at 3.56 Å. An element's sites are numbered as they come in the structure. The real crystal's pattern can be another.", "It isn't an altermagnet, since a translation takes one spin's atoms to the other's, which makes the two spins' bands the same at every k-point. None of the orders that were searched is one.", "The remaining notes are on the crystal's structure and ground state.", "The crystal's relaxation moved far from the starting structure.", "In its magnetic order, a distortion shifts atoms by up to 0.01 Å, which is averaged out in the structure that is given."]}}